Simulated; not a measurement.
{"title": "Zr dissolved in MoP", "series": ["Guests in MoP, on the Mo site", "Zr in conducting borides, oxides and phosphides, on a metal's site"], "method": "Plane-wave PAW DFT in our DFT code, in a neutral periodic cell of the ideal crystal, of fixed size, at 0 K, with no zero-point energy or spin–orbit coupling. The learned potential PET-OMat-S 1.0 proposed starting structures, and gives none of the values. r²SCAN relaxed them with quicker settings: a 2×2×2 k-mesh, a smearing of 0.2 eV, coarser grids, larger cores for a host's late metals, and plane waves that fade out around 390 eV. r²SCAN's energies are single points at those structures, on a 5×5×5 mesh (interpolated from a coarser one) with that cutoff at 450 eV and a search for lower electronic and magnetic states, and are extrapolated from a smearing of 0.1 eV to none. PBEsol, RPBE and optB86b-vdW gave single points on the coarse mesh, with spin only where r²SCAN has moments and with those structures stretched to each one's own lattice, and take r²SCAN's correction for the mesh.", "definitions": "A solution energy is that of putting one guest atom in the crystal, and is positive where that costs energy. The guest comes from hexagonal close-packed Zr. A removed host atom goes to a reservoir at either of two limits. Each is where the host meets that pure element (body-centred cubic Mo; black P) or, if that comes first, where the other element's vacancies cost nothing. Each method has its own limits, which are named as in r²SCAN. These are outer bounds, which ignore antisites, the host's other compounds and any that the guest would form. A relaxation volume is by how much the defect would swell the crystal at a fixed shape (which the bulk modulus also assumes), from the cell's pressure. The strain energy is roughly what that swelling would take off the solution energy, and hasn't been taken off. A route's highest saddle includes the making of any vacancy, and so is its activation energy in equilibrium, along its easiest direction. Routes and sites that aren't listed aren't compared, and may be lower.", "known_errors": "These solution energies haven't been checked against measurements. In compounds, activation energies were on average 51% off the measured ones, and 9 of 10 were too high. That misses our mark for the values. In tests, a final mesh 1.6 times as dense moved 9 solution energies by 0.03 eV on average (0.9% of their size, and 0.06 eV at most). Cells of twice the size moved 15 solution energies by 0.05 eV on average (1.4% of their size, and 0.19 eV at most). VASP in our DFT code's place moved 9 solution energies by 0.01 eV on average (0.3% of their size, and 0.03 eV at most).", "doubts": ["Some of these results are doubtful; see the notes after them."], "host": {"name": "MoP", "structure": "WC type", "space_group": "P-6m2 (187)", "r²SCAN lattice constants, Å": [3.236, 3.236, 3.181], "r²SCAN bulk modulus, GPa": 233, "supercell": "128 sites, at least 12.73 Å from their images", "formation energy, eV per atom": {"r²SCAN": -0.71, "PBEsol": -0.76, "RPBE": -0.63, "optB86b-vdW": -0.69}, "r²SCAN mean Bader charges, e": {"Mo": 0.81, "P": -0.81}, "r²SCAN chemical potentials, in eV from the pure elements'": {"Mo-rich": {"Mo": 0.0, "P": -1.41}, "P-rich": {"Mo": -1.41, "P": 0.0}}}, "sites": {"on the Mo site": {"solution energy, eV": {"against pure Mo": {"r²SCAN": -0.74, "PBEsol": -0.66, "RPBE": -0.68, "optB86b-vdW": -0.77}, "Mo-rich": {"r²SCAN": -0.74, "PBEsol": -0.66, "RPBE": -0.68, "optB86b-vdW": -0.77}, "P-rich": {"r²SCAN": -2.16, "PBEsol": -2.18, "RPBE": -1.94, "optB86b-vdW": -2.14}}, "agreement": "r²SCAN, PBEsol, RPBE and optB86b-vdW put its value against pure Mo from -0.77 to -0.66 eV, a spread of 15% of r²SCAN's value.", "in r²SCAN": {"guest's nearest atoms' distances, Å": {"P": [2.54, 2.54, 2.54, 2.54, 2.54, 2.54], "Mo": [3.2, 3.2, 3.25, 3.25, 3.26, 3.26, 3.26, 3.26]}, "guest's Bader charge, e": 1.58, "guest's Bader volume, Å³": 12.2, "guest's moment, μB": 0.0, "relaxation volume, Å³": 7.5, "those distances in the perfect crystal, Å": {"P": [2.45, 2.45, 2.45, 2.45, 2.45, 2.45], "Mo": [3.18, 3.18]}, "guest's distance from the site, Å": 0.0, "largest move of a host atom, Å": 0.08, "strain energy of the fixed cell, eV": 0.02, "atoms around the guest (x y z from it, Å)": "P 1.67 -0.96 1.65; P 1.67 -0.96 -1.65; P 0.00 1.93 1.65; P -1.67 -0.96 1.65; P 0.00 1.93 -1.65; P -1.67 -0.96 -1.65; Mo 0.00 0.00 3.20; Mo 0.00 0.00 -3.20; Mo 1.63 2.82 0.00; Mo -1.63 -2.82 0.00; Mo -3.26 0.00 0.00; Mo -1.63 2.82 0.00; Mo 1.63 -2.82 0.00; Mo 3.26 0.00 0.00"}}}, "compared": {"Mo-rich": {"each route's highest saddle over the guest on its lowest site, eV": {"by Mo vacancies": {"r²SCAN": 6.28, "PBEsol": 6.52, "RPBE": 5.88, "optB86b-vdW": 6.18}}}, "P-rich": {"each route's highest saddle over the guest on its lowest site, eV": {"by Mo vacancies": {"r²SCAN": 4.87, "PBEsol": 5.0, "RPBE": 4.63, "optB86b-vdW": 4.81}}}}, "notes_on_the_results": {"doubts": ["The route by Mo vacancies has doubts, which its own record lists."]}, "run_times": ["r²SCAN relaxation of the perfect supercell, in our DFT code (128 atoms): 72 s on 16 vCPUs (AMD EPYC).", "r²SCAN single points at the full cutoff, on the fine mesh with a search for lower electronic states, and on the coarse mesh, in our DFT code (128 atoms): 1,116 s on 16 vCPUs (Intel Xeon).", "single points in PBEsol, RPBE, optB86b-vdW, in our DFT code (128 atoms): 131 s on 8 vCPUs (AMD EPYC).", "relaxations of a reference crystal or molecule in each functional, in our DFT code, 8 runs (1 to 8 atoms): 5 to 62 s each on 8 vCPUs (AMD EPYC).", "a search for single sites' forms with the learned potential PET-OMat-S 1.0, which only proposes structures (128 atoms): 46 s on 4 vCPUs (Intel Xeon).", "r²SCAN relaxations of one site, in our DFT code (128 atoms): 106 s on 8 vCPUs (AMD EPYC 9755).", "r²SCAN single points at the full cutoff, on the fine mesh with a search for lower electronic states, and on the coarse mesh, in our DFT code (128 atoms): 35 s on one H100.", "single points in PBEsol, RPBE, optB86b-vdW, in our DFT code (128 atoms): 10 s on one H100."]}